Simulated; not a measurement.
{"material": "amorphous Ta₈₇La₇Hf₆ oxide", "nominal_atomic_percent": {"Hf": 1.76, "La": 2.06, "O": 70.59, "Ta": 25.59}, "how_its_cells_were_made": "The learned potential PET-MAD-S 1.6 cooled 6 melts of about 102 atoms (starting temperature 4100 to 4500 K) at 90 to 99 K/ps, with its pressure corrected to DFT's, to 45% of their starting temperature, and then to 300 K in a few ps. VASP, in r²SCAN+rVV10 without spin, then relaxed each glass's atoms and volume at 0 K. Springs kept the hot anions from pairing. So fast a quench leaves more disorder than a real glass has, and the composition may really crystallise or unmix.", "cell": "Number 3 of 6. One cell's values scatter about the glass's.", "atoms_in_the_cell": {"Hf": 2, "La": 2, "O": 72, "Ta": 26}, "structure": {"method": "A learned potential's quench, last relaxed in r²SCAN+rVV10 by our DFT code.", "cubic_cell_side_angstrom": 11.232, "positions_angstrom": {"Hf": [[1.45, 9.07, 1.18], [6.81, 4.0, 6.45]], "La": [[0.13, 10.74, 5.55], [1.94, 5.18, 3.75]], "O": [[6.04, 2.29, 3.24], [9.77, 8.75, 5.44], [1.59, 0.62, 3.73], [7.6, 2.24, 1.05], [5.95, 10.66, 9.72], [3.48, 6.81, 0.43], [0.58, 10.52, 10.99], [0.75, 4.66, 7.5], [2.62, 3.0, 11.04], [8.34, 4.47, 5.16], [9.27, 9.41, 11.2], [8.39, 3.18, 7.59], [3.96, 5.34, 2.45], [3.51, 3.02, 3.51], [8.87, 6.63, 1.13], [1.29, 5.99, 9.91], [4.18, 0.33, 4.73], [10.98, 9.84, 2.01], [2.3, 3.47, 5.74], [5.44, 10.58, 6.92], [4.81, 1.62, 10.87], [10.83, 4.15, 10.97], [7.16, 7.12, 10.31], [1.99, 8.59, 10.39], [7.02, 1.98, 9.39], [9.15, 6.69, 6.87], [6.28, 2.04, 6.42], [9.37, 11.12, 4.62], [4.47, 1.6, 8.37], [4.59, 8.0, 9.23], [5.1, 8.95, 3.35], [6.83, 10.95, 4.01], [5.01, 3.73, 0.9], [0.19, 7.54, 1.03], [2.83, 6.07, 5.68], [8.03, 0.31, 7.71], [9.47, 0.92, 10.2], [6.86, 5.54, 7.8], [3.48, 9.9, 1.24], [4.76, 4.2, 7.17], [7.09, 4.53, 10.71], [6.93, 4.75, 2.34], [1.09, 8.33, 5.21], [7.39, 8.49, 8.23], [2.57, 7.95, 2.52], [8.75, 0.08, 1.79], [0.51, 3.34, 3.38], [10.79, 2.98, 8.78], [9.59, 5.97, 9.34], [2.4, 3.17, 8.34], [1.77, 1.15, 6.27], [3.05, 6.49, 7.94], [11.04, 1.64, 1.17], [5.87, 6.96, 1.53], [10.83, 5.74, 4.63], [8.6, 8.62, 2.91], [2.47, 9.21, 7.87], [10.79, 3.1, 5.71], [5.67, 4.63, 4.81], [3.8, 5.15, 9.98], [3.19, 11.14, 10.25], [11.19, 9.96, 8.15], [8.77, 2.24, 3.66], [0.62, 7.19, 7.33], [1.49, 0.93, 8.83], [3.88, 8.73, 5.64], [5.97, 0.24, 1.52], [9.75, 4.29, 2.28], [1.6, 4.68, 1.4], [10.53, 1.13, 7.21], [5.54, 9.03, 0.33], [6.86, 8.92, 5.47]], "Ta": [[11.13, 4.91, 9.28], [9.13, 1.69, 8.39], [4.85, 10.92, 0.19], [6.44, 2.77, 11.01], [7.21, 5.88, 0.87], [5.28, 4.02, 3.16], [10.14, 0.09, 0.49], [2.78, 1.6, 4.63], [0.7, 2.59, 7.16], [2.42, 7.84, 6.5], [6.14, 0.84, 7.8], [1.39, 10.24, 9.16], [3.38, 4.67, 0.55], [0.01, 3.5, 1.5], [10.69, 7.13, 5.89], [4.36, 8.17, 1.87], [3.03, 4.63, 7.14], [6.18, 8.71, 9.7], [2.94, 7.0, 9.82], [8.07, 6.71, 8.43], [7.46, 1.13, 2.78], [9.78, 3.77, 4.23], [5.24, 9.94, 5.09], [9.74, 8.33, 1.37], [8.33, 9.6, 4.47], [3.09, 1.77, 9.63]]}}, "density": {"method": "The volume that VASP's r²SCAN+rVV10 gave after the learned potential's quench.", "known_error": "It was 4% from the measured density (root mean square) in 45 oxide glasses and dense films.", "g_per_cm3": 7.61}, "thermal_conductivity": {"method": "Calculated by the harmonic theory of Allen and Feldman, in r²SCAN+rVV10 without spin, by our plane-wave PAW DFT code. That relaxed the cell's atoms again at its volume, to 0.003 eV/Å, and found its force constants by perturbation theory, at 500 eV and Γ. They were interpolated to 4×4×4 wavevectors, with the long-ranged forces of the Born charges. A mode's diffusivity sums its couplings to the others by the heat flux, and we gave that sum's delta function a Gaussian's standard deviation of 1.1 meV, which is four spacings of the lower half of the modes. The modes have Bose–Einstein statistics, and the structure is frozen at every temperature. Anharmonicity, the long free paths of sound waves, any electrons' heat and a film's interfaces are left out.", "known_error": "It usually reads low, and it failed its check on films. For about 55 bulk oxide glasses at room temperature, it gave a median 0.8 of the measured value, and 0.65 to 1.1 for eight in ten. About a quarter of those were measured as diffusivities, which we multiplied by our own heat capacities. For 19 oxide and nitride films the median was 0.8 too, but that range was 0.5 to 1.6, and it predicted the changes between one laboratory's films no better than assuming none. In–Zn and In–Ga–Zn oxides read 0.45 to 0.75, and no oxide of Hf or Zr could be checked. Other temperatures are nearly unchecked, and the cold values can be much lower still, as Si₃N₄'s was at 100 K.", "at_300_k_w_per_m_k": 0.684, "along_x_y_and_z_at_300_k_w_per_m_k": [0.744, 0.664, 0.643], "by_temperature_w_per_m_k": {"100 K": 0.355, "150 K": 0.477, "200 K": 0.567, "250 K": 0.634, "300 K": 0.684, "400 K": 0.75, "500 K": 0.789, "600 K": 0.814}}, "dielectric_response": {"method": "Perturbation theory in r²SCAN+rVV10 by our DFT code, on a shifted 2×2×2 mesh, with the ions' part from the harmonic modes at Γ. One soft mode can dominate that part in a cell.", "known_error": "These weren't themselves checked against measurements. In 356 oxide cells both constants were a median 2% above those of a method in VASP, whose static constant erred by about 25% against measured oxides. That one was 1.6 to 1.8 times too high for five of nine films with much La or Zr, and only 0.4 to 0.6 of the four highest measured constants, those of Nb₂O₅, SrTa₂O₆, LaLuO₃ and a bismuth borate.", "electronic_dielectric_constant": 4.26, "static_dielectric_constant": 17.9, "mean_born_charges_e": {"Hf": 5.44, "La": 4.29, "O": -2.45, "Ta": 6.04}}, "run_times": ["r²SCAN+rVV10 relaxation, perturbation theory with a field and Allen–Feldman sums in our DFT code (102 atoms): 560 s on 16 vCPUs (AMD EPYC)."]}